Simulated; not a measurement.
{"material": "amorphous Mg₀.₈Ga₀.₂O₁.₁ on Si", "family": "amorphous insulators on silicon, germanium and other cubic channels", "design": {"channel": "Si", "host": "Mg", "guest": "Ga", "share": 0.2, "nitrogen": 0}, "what": "one cell of amorphous Mg₀.₈Ga₀.₂O₁.₁", "formula": "Ga12Mg48O66", "method": "Quenched from the melt with the learned potential PET-MAD, which also gave the vibrations, and relaxed with its cell in r²SCAN (our DFT code). The gap with vibrations is from one snapshot, so its difference from the gap at rest is noisy. A gap is at Γ. It passes over one filled level for every 20 anions, and up to as many empty ones that are spread over fewer than ten atoms. The optical permittivity is from r²SCAN in VASP.", "check_against_measurements": {"summary": "This method failed its check, against internal photoemission from one group on 12 channels and photoemission from seven groups on silicon. Between channels, a change in the insulator's conduction edge over the channel's valence edge was 0.68 eV off (root mean square), where 0.5 was allowed and predicting no change gives 0.70. A change of insulator was 0.69 eV off for electrons, against 0.64, and 0.87 for holes, against 0.92. Without silica, both were about twice as far off as predicting no change. Against internal photoemission, the conduction edges of insulators other than silica lay 0.5 eV too low on silicon, on average, and 0.5 eV too high on germanium. Barriers for holes were 0.7 eV too high on average, and Al₂O₃'s and HfO₂'s on silicon 0.9 to 2.3 eV too high. Nine of the alloy channels weren't compared, SiGe among them. The channel's gap, which the barrier for electrons subtracts, is unchecked, as are the density, the permittivity and the bonds.", "properties": {}}, "caveats": ["By our own rule, a cell is partly crystallised if its cations' strongest Bragg peak is over half a perfect crystal's. Glassy ones have 0.15 to 0.4 of it, and some lie between.", "The hybrid's gaps of these glasses can miss those of real films by about 2 eV either way. Silica's is 9.9 eV against a measured 8.9 (Afanas'ev and Stesmans, 2000)."], "quench_ps": 14.7, "partly_crystallised": false, "density_g_cm3": 3.354, "optical_permittivity_zz": 2.969, "gap_ev": {"r2scan": 3.034, "hse06": 4.042, "dielectric_dependent_pbe0": 5.594, "dielectric_dependent_pbe0_with_vibrations": 5.211}, "cations": {"Ga": {"anions_around": 4.083, "median_bond_angstrom": 1.846}, "Mg": {"anions_around": 4.438, "median_bond_angstrom": 2.019}}, "largest_force_left_ev_angstrom": 0.057, "structure_from_learned_potential": {"lattice_angstrom": [[11.516, 0.0, 0.0], [0.0, 11.516, 0.0], [0.0, 0.0, 11.516]], "sites_fractional": [["O", 0.1433, 0.071, 0.3464], ["Mg", 0.1088, 0.4875, 0.4067], ["O", 0.3203, 0.6492, 0.7348], ["Mg", 0.7546, 0.2225, 0.1948], ["O", 0.0906, 0.069, 0.7927], ["O", 0.5142, 0.6468, 0.9322], ["O", 0.1685, 0.8155, 0.4777], ["O", 0.6551, 0.3151, 0.5829], ["Ga", 0.8072, 0.5797, 0.7667], ["Mg", 0.8818, 0.591, 0.5096], ["O", 0.1817, 0.5294, 0.8686], ["O", 0.7939, 0.0517, 0.1603], ["O", 0.5552, 0.0489, 0.6439], ["O", 0.9901, 0.3662, 0.9819], ["Mg", 0.2132, 0.7331, 0.3363], ["O", 0.4982, 0.7733, 0.6063], ["Mg", 0.0646, 0.9406, 0.4142], ["O", 0.2568, 0.0169, 0.0312], ["Ga", 0.5896, 0.5064, 0.9029], ["Mg", 0.4721, 0.619, 0.6687], ["Ga", 0.8806, 0.0348, 0.0333], ["Mg", 0.6911, 0.9571, 0.7045], ["Mg", 0.3848, 0.8925, 0.0278], ["Mg", 0.8375, 0.6869, 0.0498], ["Mg", 0.4867, 0.6159, 0.1099], ["Ga", 0.8785, 0.8952, 0.5545], ["O", 0.7088, 0.3677, 0.3203], ["Mg", 0.0992, 0.1962, 0.459], ["Mg", 0.9454, 0.0782, 0.7037], ["Mg", 0.817, 0.3186, 0.6241], ["O", 0.7066, 0.7957, 0.0213], ["O", 0.1915, 0.3371, 0.4049], ["O", 0.5528, 0.4429, 0.0419], ["O", 0.7368, 0.6482, 0.436], ["Mg", 0.4825, 0.8159, 0.3197], ["O", 0.3729, 0.7035, 0.3831], ["O", 0.1746, 0.3428, 0.1369], ["O", 0.0478, 0.6691, 0.0596], ["O", 0.75, 0.474, 0.8806], ["Mg", 0.6242, 0.0274, 0.9338], ["Mg", 0.556, 0.4041, 0.2135], ["O", 0.6533, 0.8689, 0.2874], ["O", 0.3951, 0.4257, 0.2711], ["O", 0.5305, 0.9955, 0.0716], ["Mg", 0.605, 0.2576, 0.4212], ["Mg", 0.0308, 0.2246, 0.8722], ["Mg", 0.2528, 0.2181, 0.7287], ["Mg", 0.2579, 0.4824, 0.1967], ["O", 0.8863, 0.7362, 0.21], ["Mg", 0.9817, 0.588, 0.2129], ["O", 0.0136, 0.0054, 0.5654], ["O", 0.6841, 0.6727, 0.7278], ["O", 0.8873, 0.6726, 0.8733], ["Mg", 0.2161, 0.013, 0.2067], ["O", 0.5211, 0.4813, 0.7639], ["Mg", 0.7736, 0.0039, 0.3171], ["O", 0.5996, 0.1887, 0.8599], ["O", 0.5778, 0.907, 0.8263], ["Mg", 0.3411, 0.609, 0.9081], ["Mg", 0.3108, 0.3156, 0.5329], ["O", 0.0167, 0.1338, 0.0287], ["Mg", 0.0301, 0.405, 0.6186], ["Mg", 0.3484, 0.8129, 0.5194], ["Mg", 0.9346, 0.8347, 0.8277], ["O", 0.9348, 0.5095, 0.3662], ["O", 0.7123, 0.8961, 0.5427], ["Mg", 0.1087, 0.0041, 0.9489], ["O", 0.7877, 0.0528, 0.9076], ["Ga", 0.3092, 0.1482, 0.9494], ["O", 0.4321, 0.941, 0.4318], ["O", 0.6816, 0.1137, 0.394], ["O", 0.8938, 0.2341, 0.757], ["O", 0.8967, 0.9087, 0.3872], ["O", 0.9181, 0.7415, 0.5763], ["O", 0.9516, 0.2929, 0.5135], ["Mg", 0.6283, 0.756, 0.8728], ["O", 0.1495, 0.5884, 0.275], ["O", 0.2923, 0.8906, 0.678], ["O", 0.4295, 0.2366, 0.4317], ["Mg", 0.7352, 0.5389, 0.2975], ["Ga", 0.5268, 0.3892, 0.633], ["Mg", 0.5874, 0.0027, 0.4795], ["O", 0.8337, 0.5291, 0.1252], ["Ga", 0.4962, 0.1596, 0.7407], ["O", 0.1009, 0.5563, 0.5677], ["O", 0.2354, 0.1398, 0.5677], ["O", 0.3651, 0.0895, 0.8086], ["O", 0.4153, 0.2813, 0.6795], ["Mg", 0.3183, 0.2789, 0.2983], ["Mg", 0.8788, 0.3482, 0.3674], ["Ga", 0.6162, 0.8609, 0.1322], ["O", 0.1728, 0.8413, 0.2014], ["Mg", 0.0817, 0.7236, 0.5938], ["Ga", 0.2457, 0.7836, 0.7847], ["Ga", 0.8359, 0.4177, 0.0145], ["Mg", 0.1687, 0.0048, 0.647], ["O", 0.5742, 0.575, 0.2532], ["O", 0.9211, 0.2671, 0.2293], ["O", 0.4663, 0.7918, 0.1457], ["Mg", 0.794, 0.7777, 0.342], ["Ga", 0.4734, 0.1252, 0.1571], ["Mg", 0.4497, 0.5512, 0.3777], ["O", 0.7559, 0.2815, 0.0247], ["Mg", 0.4586, 0.9161, 0.7049], ["O", 0.8721, 0.4856, 0.6532], ["O", 0.3497, 0.1086, 0.2501], ["Mg", 0.34, 0.0847, 0.4295], ["Mg", 0.1719, 0.401, 0.9727], ["O", 0.5839, 0.2327, 0.1819], ["Ga", 0.0318, 0.2717, 0.1223], ["Mg", 0.2175, 0.5175, 0.6996], ["O", 0.318, 0.5791, 0.0746], ["O", 0.2834, 0.7824, 0.941], ["Mg", 0.0126, 0.8201, 0.1398], ["Mg", 0.2105, 0.7078, 0.0896], ["O", 0.2017, 0.2536, 0.8935], ["O", 0.8565, 0.9356, 0.718], ["Mg", 0.5745, 0.2797, 0.0093], ["Mg", 0.054, 0.6342, 0.8956], ["Mg", 0.6628, 0.7353, 0.5662], ["O", 0.4437, 0.4938, 0.5427], ["O", 0.4182, 0.2164, 0.0339], ["O", 0.1851, 0.3575, 0.6622], ["Mg", 0.768, 0.2149, 0.8688], ["O", 0.0878, 0.7633, 0.7711], ["O", 0.9751, 0.9046, 0.9925]]}, "structure_after_r2scan": {"lattice_angstrom": [[11.14, 0.319, 0.041], [0.319, 11.867, -0.086], [0.041, -0.086, 11.465]], "sites_fractional": [["O", 0.1472, 0.0635, 0.3586], ["Mg", 0.1185, 0.4872, 0.3996], ["O", 0.3198, 0.6508, 0.7409], ["Mg", 0.7556, 0.2237, 0.1985], ["O", 0.0756, 0.0425, 0.8098], ["O", 0.5254, 0.6475, 0.9356], ["O", 0.1693, 0.8103, 0.48], ["O", 0.6531, 0.3139, 0.5916], ["Ga", 0.8063, 0.5739, 0.7652], ["Mg", 0.884, 0.5864, 0.5039], ["O", 0.1864, 0.5199, 0.8691], ["O", 0.7995, 0.0567, 0.1612], ["O", 0.5551, 0.0408, 0.6458], ["O", 0.9873, 0.3484, 0.9781], ["Mg", 0.2181, 0.7343, 0.3343], ["O", 0.5018, 0.793, 0.625], ["Mg", 0.0661, 0.9394, 0.4228], ["O", 0.2745, 0.0186, 0.0317], ["Ga", 0.5921, 0.5022, 0.9082], ["Mg", 0.4858, 0.6348, 0.6855], ["Ga", 0.9004, 0.0401, 0.0402], ["Mg", 0.6544, 0.9055, 0.6877], ["Mg", 0.409, 0.9002, 0.0015], ["Mg", 0.8447, 0.6819, 0.0522], ["Mg", 0.4895, 0.6373, 0.1094], ["Ga", 0.872, 0.8886, 0.5561], ["O", 0.7077, 0.3703, 0.319], ["Mg", 0.0914, 0.1982, 0.4533], ["Mg", 0.9119, 0.0525, 0.7373], ["Mg", 0.8219, 0.3134, 0.6283], ["O", 0.7225, 0.8057, 0.0141], ["O", 0.186, 0.3305, 0.4043], ["O", 0.5392, 0.4375, 0.0374], ["O", 0.7324, 0.6415, 0.4285], ["Mg", 0.4823, 0.8303, 0.311], ["O", 0.3871, 0.7159, 0.3811], ["O", 0.1746, 0.3584, 0.1314], ["O", 0.0458, 0.6742, 0.0591], ["O", 0.7531, 0.466, 0.875], ["Mg", 0.6433, 0.0249, 0.9233], ["Mg", 0.5566, 0.4104, 0.2104], ["O", 0.6556, 0.8787, 0.2843], ["O", 0.3935, 0.4357, 0.2809], ["O", 0.5476, 0.007, 0.068], ["Mg", 0.6043, 0.2594, 0.4229], ["Mg", 0.0299, 0.1982, 0.8772], ["Mg", 0.2587, 0.2251, 0.7274], ["Mg", 0.2663, 0.495, 0.1813], ["O", 0.8779, 0.7246, 0.2175], ["Mg", 0.9894, 0.5864, 0.2117], ["O", 0.9925, 0.9935, 0.5814], ["O", 0.6742, 0.666, 0.7233], ["O", 0.8804, 0.6645, 0.8734], ["Mg", 0.2129, 0.0163, 0.2037], ["O", 0.4973, 0.4832, 0.7803], ["Mg", 0.7777, 0.0044, 0.3153], ["O", 0.6036, 0.1854, 0.8601], ["O", 0.5534, 0.903, 0.8454], ["Mg", 0.3518, 0.581, 0.9019], ["Mg", 0.3028, 0.3009, 0.5325], ["O", 0.0392, 0.1264, 0.0448], ["Mg", 0.0361, 0.4063, 0.6082], ["Mg", 0.3518, 0.823, 0.5212], ["Mg", 0.9227, 0.8284, 0.8431], ["O", 0.9393, 0.5044, 0.3594], ["O", 0.706, 0.8792, 0.5222], ["Mg", 0.1336, 0.9642, 0.9501], ["O", 0.8143, 0.0626, 0.9059], ["Ga", 0.3085, 0.1435, 0.9467], ["O", 0.4274, 0.9469, 0.4294], ["O", 0.6846, 0.1144, 0.3996], ["O", 0.894, 0.2236, 0.7568], ["O", 0.9034, 0.9048, 0.3804], ["O", 0.9129, 0.7365, 0.5592], ["O", 0.9514, 0.296, 0.5116], ["Mg", 0.6329, 0.7548, 0.8777], ["O", 0.156, 0.5925, 0.2779], ["O", 0.2757, 0.8939, 0.68], ["O", 0.4273, 0.2307, 0.4314], ["Mg", 0.7427, 0.5409, 0.2876], ["Ga", 0.5233, 0.4012, 0.6399], ["Mg", 0.5838, 0.0084, 0.4756], ["O", 0.8385, 0.5266, 0.1199], ["Ga", 0.5087, 0.1653, 0.7327], ["O", 0.1038, 0.5552, 0.5621], ["O", 0.2234, 0.1428, 0.5751], ["O", 0.3707, 0.0953, 0.7996], ["O", 0.4198, 0.2856, 0.6756], ["Mg", 0.3246, 0.2885, 0.2964], ["Mg", 0.8811, 0.352, 0.3661], ["Ga", 0.6287, 0.874, 0.1281], ["O", 0.1678, 0.8471, 0.2047], ["Mg", 0.0801, 0.7196, 0.5895], ["Ga", 0.2375, 0.7839, 0.7812], ["Ga", 0.8352, 0.4128, 0.0148], ["Mg", 0.1511, 0.0142, 0.6552], ["O", 0.5768, 0.576, 0.2417], ["O", 0.9283, 0.2627, 0.2329], ["O", 0.4751, 0.8075, 0.1348], ["Mg", 0.7916, 0.7794, 0.3547], ["Ga", 0.4728, 0.1287, 0.1538], ["Mg", 0.4617, 0.5622, 0.3787], ["O", 0.7517, 0.2855, 0.0294], ["Mg", 0.4307, 0.9449, 0.7221], ["O", 0.8734, 0.4836, 0.6489], ["O", 0.3423, 0.1182, 0.2454], ["Mg", 0.3267, 0.0866, 0.4209], ["Mg", 0.1603, 0.3894, 0.96], ["O", 0.5766, 0.2377, 0.1863], ["Ga", 0.0409, 0.2703, 0.1236], ["Mg", 0.2225, 0.5196, 0.6959], ["O", 0.3229, 0.6022, 0.0707], ["O", 0.2614, 0.8185, 0.9362], ["Mg", 0.9987, 0.8213, 0.1596], ["Mg", 0.2103, 0.7307, 0.0776], ["O", 0.1956, 0.2444, 0.8855], ["O", 0.8245, 0.91, 0.7267], ["Mg", 0.5673, 0.2778, 0.0104], ["Mg", 0.0563, 0.6319, 0.8948], ["Mg", 0.6547, 0.7236, 0.5538], ["O", 0.4744, 0.5218, 0.5491], ["O", 0.4115, 0.2182, 0.031], ["O", 0.1937, 0.3647, 0.6618], ["Mg", 0.77, 0.221, 0.8728], ["O", 0.0777, 0.752, 0.7701], ["O", 0.9807, 0.8997, 0.0049]]}, "run_times": ["r²SCAN and HSE06 on the channel's crystal in our DFT code (8 atoms): 26 s on 16 vCPUs (Intel Xeon).", "melt, quench and vibrations of the glass with PET-MAD, 6 runs (126 atoms): 2,726 to 3,379 s each on 4 vCPUs (AMD EPYC).", "r²SCAN relaxation of the glass in our DFT code, 6 runs (126 atoms): 96 to 227 s each on 16 vCPUs (AMD EPYC).", "levels of the glass in our DFT code, once with HSE06 and twice with dielectric-dependent PBE0, 6 runs (126 atoms): 321 to 551 s each on 16 vCPUs (AMD EPYC).", "melt and quench of the insulator on the channel with PET-MAD, 10 runs (251 atoms): 647 to 2,565 s each on 16 vCPUs (AMD EPYC, Intel Xeon).", "r²SCAN relaxation of the stack in our DFT code, 10 runs (251 atoms): 92 to 632 s each on 16 vCPUs (AMD EPYC, Intel Xeon)."]}